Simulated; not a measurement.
{"formula": "PdCrTeO6", "space_group": "P4_2nm", "property": "magnetocrystalline anisotropy and orbital moments", "method": {"name": "r²SCAN with spin–orbit coupling, by second variation with a local stand-in for r²SCAN's exchange–correlation kernel in the spins' response", "program": "dft", "known_error": "On 20 ferromagnetic metals in our tests, given their measured structures and orders, it had the measured easy direction for 15 and the anisotropy constant within a factor of two for 10, but another order can reverse its sign."}, "notes": ["These values belong to the calculated collinear order, which may well not be the real one, and another order would have others.", "The finest k-mesh has 1,600 points, with 114 empty bands and a smearing of 0.1 eV.", "In the calculated order, spins are parallel out to 3.07 Å, and opposed in all of the Cr–Pd pairs at 3.61 Å and in none of the Cr–Cr pairs at 4.61 Å. The real crystal's pattern can be another.", "An element's sites are numbered as they come in the structure.", "The remaining notes are on the crystal's structure and ground state.", "Without a U, r²SCAN can turn an insulating oxide or halide with moments into a metal.", "r²SCAN can give a metal moments that are too large, or that the real one lacks, and can choose the wrong order."], "caution": "The crystal's structure or ground state is in some doubt; see the notes after the results.", "structure": {"cell": {"a": 4.61, "c": 9.259}, "sites": [["Pd", "2a", 0, 0, 0], ["Cr", "2a", 0, 0, 0.3319], ["Te", "2a", 0, 0, 0.6664], ["O", "4c", 0.1857, 0.1857, 0.5019], ["O", "4c", 0.1974, 0.1974, 0.8232], ["O", "4c", 0.2018, 0.2018, 0.1731]], "relaxed_in": "r²SCAN", "starting_structure": "a calculated one from the Alexandria database"}, "values": {"anisotropy_constant_MJ_per_m3": null}, "ground_state": {"method": "r²SCAN", "program": "dft", "energy_above_hull_meV_per_atom": 41, "magnetic_order": "ferrimagnetic", "kind_of_order_is_decided_in_this_method": false}, "notes_on_the_results": {"notes": ["None of the figures below is given as a value, since it is an oxide or a halide that comes out as a metal, which is often false and then spoils the anisotropy.", "Spin–orbit coupling is added to the collinear state by second variation. In r²SCAN the spin moments within atomic spheres are Pd 0.80 and 0.26; Cr ±2.36; O1 0.03 and 0.00; O2 0.07 and 0.02; O3 0.08 and 0.02 μB. The net spin moment gives μ₀M = 0.10 T. The magnetic atoms are taken to be those of Pd and Cr.", "The easiest direction comes out as [110]. Spins along c cost 0.120 meV per magnetic atom more, and along [1 −1 0], the hardest, 0.305. The barrier between the first two is K = 0.293 MJ/m³, to within about 0.031 from the k-points and their smearing. The order has less symmetry than the crystal, and these directions are for one of its domains.", "Orbital moments within atomic spheres, in second variation, with the spins along [110] and then along c, and positive where parallel to the atom's spin: Pd 0.051 and 0.057; Cr −0.028 and −0.024 μB.", "The remaining notes are on the crystal's structure and ground state.", "The magnetic order is undecided, since the lowest states are too close to rank with confidence.", "In its magnetic order, a distortion strains the crystal by up to 0.3% and shifts atoms by up to 0.05 Å, which is averaged out in the structure that is given."]}, "run_times": {"this_property": ["r²SCAN single point with force-theorem magnetic anisotropy, 2 runs (18 atoms, 200 k-points, spin-polarised): 1.7 min and 5.7 min (1,600-point k-mesh for the non-self-consistent bands) on 16 vCPUs (AMD EPYC).", "pymatgen, Ewald sums of magnetic dipoles: 1 s on 4 vCPUs (AMD EPYC).", "Together these used 2.0 vCPU-hours."]}}